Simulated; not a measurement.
{"material": "amorphous SiO₂/largely crystalline HfO₂ with an oxide layer of Zr, at 10.9×10¹⁴ cations/cm²", "family": "thinner and thicker dipole layers between amorphous silica and largely crystalline hafnia", "design": {"dopant": "Zr", "codopant": null, "share": 50, "cations": 12}, "added_cations_1e14_per_cm2": {"Zr": 10.88}, "method": "Learned potentials made this structure. NEP89 quenched the two films, and PET-MAD relaxed them, and then, with every mass set to 25 u, melted the middle of the stack at 5000 K, held it at 3200 K for 4.5 ps, cooled it to 1400 K in 9 ps and then to 100 K, and relaxed it. r²SCAN at 500 eV (PAW, Γ point, dipole correction) then relaxed it for up to 12 steps, towards 0.12 eV/Å. Atoms tagged 0 stayed where the potentials put them, and those tagged 2 moved as one body. The undoped stacks' and crystalline oxides' values were calculated beforehand in the DFT code, with the same PAW files. A threshold shift is the vacuum step of a blank, which is the same stack with a layer of HfO₂, less this stack's. The blank's layer has as many cations as this one. What HSE06 adds to the blank is taken from a blank with eight. No cell was tested for whether bonds still join the silica to the hafnia.", "check_against_measurements": "At this dose the method failed its check. With La, Al and Y, mean shifts from the blank were 0.37 V off, where predicting no shift gives 0.29, though the three came out in the measured order. From the stack with no layer, which wasn't the check's zero, they were 0.20 V off. The measured values were interpolated or scaled from other doses, and the other elements and quantities are unchecked at this one. No measured shift was compared for Zr.", "limits": "There is no silicon channel, gate metal or fixed charge, and the layer was put at the interface by hand. The potentials have no explicit long-range electrostatics. PET-MAD's energies favour large dipoles more than r²SCAN's do, so it probably exaggerates differences between layers. The slab's free faces can set its gap. The melt's height is fixed by an assumed volume for each oxide, which the added thickness mostly repeats.", "note": "This is one small glass. Its step scatters from glass to glass by 0.6 to 1.2 V, depending on the layer, so only the mean of many is a prediction. A state's shares are as the DFT code divides it among the atoms, and another division would give other shares.", "zero_of_the_shifts": "The blank only adds HfO₂ to HfO₂, which should shift nothing, yet its vacuum step lies 0.41 ± 0.05 V from that of the stack with no layer, for an unknown cause. So the zero of these shifts is unsure by about that much, and those from the blank were mostly more negative than the measured ones. This layer's mean shift is negative from the blank and positive from the stack with no layer, so the calculation doesn't show which way it moves a threshold.", "threshold_shift_of_all_cells_V": {"mean": -0.118, "standard_error": 0.066, "cells": 128, "mean_from_the_stack_with_no_layer": 0.292}, "r2SCAN": {"vacuum_step_hafnia_less_silica_eV": -4.402, "slab_gap_eV": 1.159, "highest_filled_state_shares": {"O": 0.95, "Si": 0.05, "Hf": 0.0, "Zr": 0.0}, "lowest_empty_state_shares": {"O": 0.4, "Si": 0.0, "Hf": 0.57, "Zr": 0.03}, "threshold_shift_V": 2.73, "largest_force_left_eV_per_angstrom": 0.104, "dopants": {"Zr": {"effective_coordination_number": 5.67, "oxygen_bond_angstrom": 2.12, "share_of_its_oxygens_on_Si": 0.37, "share_of_its_oxygens_on_Hf": 0.51}}, "Si_O_Si_bridges": 41, "oxygens_on_one_Si": 15, "O_O_bonds": 0}, "structure_from_the_learned_potentials": {"cell_angstrom": [10.5, 10.5, 31.0], "elements": "O O O O O Si Si O Si Si Si Si O O O O O O Si O O O Si O Si Si O Si Si O O O O O O Si O O O O Si O O O O Si Si Si O O O Si Si Si O O O O O O O Si O O O Si O O Si Si O O Hf O O O Hf Hf O O O O Hf O O Hf O O Hf O Hf O O O Hf O O O O O Hf Hf O O O O O O O Hf O O O O O O O Hf Hf Hf Hf O O O O O Hf O O Hf Hf O O Hf Hf O O Hf Hf O Hf Hf O O O O Zr O O O O O O Zr O O O O Zr O O O Zr Zr O Zr O Zr O Zr O Zr O Zr O Zr Zr O O O", "tags": "000111011101001011000011101100111010001100010100101011000010011110001111122112112121112111222211122221122222211211121122211122222212112112111221111111111111111111111111111111111111", "positions_angstrom": [[0.65, 7.372, 8.88], [7.923, 1.244, 9.109], [8.606, 9.774, 6.096], [7.391, 5.945, 14.702], [2.96, 10.494, 11.095], [8.197, 6.134, 10.064], [7.054, 9.508, 6.538], [6.992, 5.864, 11.159], [8.292, 3.003, 9.559], [10.214, 7.281, 16.778], [3.577, 5.791, 7.471], [4.16, 7.616, 12.403], [9.646, 9.429, 8.404], [1.666, 3.479, 5.544], [9.062, 7.516, 10.396], [0.365, 2.667, 7.642], [2.261, 5.304, 11.584], [3.872, 7.15, 10.876], [6.63, 6.561, 7.274], [2.725, 1.775, 7.165], [2.504, 6.864, 6.872], [7.392, 6.573, 8.718], [10.177, 1.484, 15.986], [8.792, 1.256, 16.924], [8.41, 0.467, 13.897], [6.426, 0.661, 8.846], [5.462, 0.31, 10.174], [2.218, 5.676, 13.181], [10.016, 9.482, 6.835], [9.395, 3.806, 5.771], [9.593, 2.433, 10.364], [8.979, 4.756, 10.021], [9.798, 0.484, 14.748], [0.58, 0.2, 6.652], [4.93, 1.032, 12.722], [1.262, 1.297, 7.655], [8.175, 3.65, 8.084], [7.003, 2.709, 5.845], [6.878, 3.238, 10.382], [4.676, 4.64, 10.646], [0.353, 3.848, 6.495], [1.536, 0.612, 9.084], [5.041, 6.431, 7.562], [0.803, 1.239, 11.732], [3.737, 4.37, 6.725], [6.2, 4.434, 11.205], [5.783, 1.675, 6.154], [3.136, 2.977, 6.16], [8.76, 0.844, 12.382], [4.432, 2.27, 5.427], [5.281, 8.788, 15.58], [7.929, 3.869, 6.498], [3.406, 5.616, 10.452], [1.415, 0.192, 10.644], [6.676, 9.743, 8.111], [6.801, 7.912, 6.369], [5.627, 1.62, 7.788], [6.175, 0.134, 5.712], [3.382, 4.906, 13.997], [0.434, 5.36, 7.112], [0.163, 8.031, 6.419], [10.159, 8.429, 9.611], [0.516, 9.328, 10.674], [6.11, 3.962, 12.755], [4.711, 9.168, 12.405], [0.928, 6.899, 7.325], [2.892, 5.455, 8.902], [7.207, 5.324, 6.387], [4.518, 0.092, 11.462], [9.845, 1.979, 11.857], [9.666, 3.215, 12.913], [10.37, 6.638, 18.306], [10.279, 2.514, 20.181], [1.536, 0.135, 23.56], [10.28, 8.24, 25.57], [3.305, 6.489, 21.91], [6.715, 7.746, 20.191], [3.283, 1.552, 24.044], [3.329, 9.217, 21.654], [10.257, 1.281, 21.896], [6.785, 0.182, 25.515], [3.427, 0.486, 18.567], [10.281, 6.8, 24.047], [6.959, 6.032, 17.541], [7.273, 1.487, 14.583], [8.484, 5.067, 21.425], [5.032, 7.915, 23.756], [3.136, 1.215, 21.819], [1.523, 10.281, 21.462], [3.063, 9.677, 16.269], [5.033, 9.388, 25.145], [8.544, 5.386, 23.561], [3.282, 0.183, 25.516], [8.529, 7.912, 23.759], [3.158, 2.165, 19.886], [1.313, 1.009, 19.81], [8.574, 3.665, 19.792], [6.779, 8.241, 25.573], [5.032, 2.666, 23.753], [6.784, 5.431, 25.516], [5.033, 4.138, 25.144], [1.638, 5.003, 21.516], [10.261, 9.219, 21.608], [10.285, 5.432, 25.52], [3.283, 5.433, 25.518], [3.283, 8.242, 25.571], [8.544, 0.135, 23.561], [1.535, 5.385, 23.561], [10.285, 0.18, 25.518], [10.195, 7.788, 20.051], [10.251, 3.981, 21.642], [8.533, 2.664, 23.758], [1.557, 3.509, 20.051], [8.403, 8.901, 19.89], [10.377, 6.515, 21.725], [1.532, 7.913, 23.76], [2.86, 5.762, 17.011], [6.801, 2.236, 16.521], [3.281, 6.803, 24.046], [6.78, 6.802, 24.047], [1.533, 9.388, 25.146], [6.752, 9.199, 21.692], [6.645, 3.951, 21.287], [5.076, 6.307, 19.804], [5.037, 0.139, 23.56], [10.284, 2.991, 25.568], [8.533, 9.387, 25.146], [6.781, 2.992, 25.569], [1.535, 2.663, 23.756], [1.535, 4.137, 25.145], [8.528, 10.334, 21.515], [3.285, 2.991, 25.57], [6.935, 1.243, 21.852], [5.03, 5.13, 21.512], [6.782, 1.554, 24.045], [6.762, 6.518, 21.897], [6.623, 0.863, 18.208], [8.536, 4.137, 25.145], [5.038, 10.434, 21.475], [5.086, 9.062, 19.871], [6.94, 2.286, 19.916], [10.284, 1.55, 24.044], [5.034, 5.388, 23.559], [5.071, 1.601, 20.242], [8.39, 6.376, 19.914], [0.898, 0.944, 16.869], [5.02, 4.944, 17.487], [8.196, 3.756, 16.206], [2.763, 7.32, 13.338], [0.743, 5.481, 13.813], [6.696, 8.752, 17.853], [7.489, 9.612, 14.044], [6.5, 3.516, 18.291], [3.245, 7.636, 16.045], [1.131, 7.981, 16.408], [5.432, 3.753, 15.948], [10.275, 9.405, 18.41], [3.495, 3.908, 21.39], [3.391, 7.759, 20.15], [1.613, 8.746, 19.882], [4.998, 6.393, 16.004], [8.874, 8.232, 16.567], [8.396, 9.964, 17.998], [6.923, 7.378, 15.93], [3.604, 8.136, 18.038], [5.644, 10.478, 14.258], [1.926, 6.083, 19.813], [1.694, 4.774, 18.263], [3.532, 3.685, 18.456], [5.416, 5.057, 14.183], [5.263, 0.881, 16.048], [1.72, 9.954, 17.822], [8.672, 1.043, 19.808], [8.618, 4.788, 17.822], [0.043, 2.959, 15.462], [9.654, 4.423, 14.468], [4.925, 9.932, 17.538], [9.788, 5.831, 16.145], [5.269, 6.807, 13.21], [10.449, 3.765, 18.179]]}, "structure_after_r2SCAN": {"cell_angstrom": [10.5, 10.5, 31.0], "elements": "O O O O O Si Si O Si Si Si Si O O O O O O Si O O O Si O Si Si O Si Si O O O O O O Si O O O O Si O O O O Si Si Si O O O Si Si Si O O O O O O O Si O O O Si O O Si Si O O Hf O O O Hf Hf O O O O Hf O O Hf O O Hf O Hf O O O Hf O O O O O Hf Hf O O O O O O O Hf O O O O O O O Hf Hf Hf Hf O O O O O Hf O O Hf Hf O O Hf Hf O O Hf Hf O Hf Hf O O O O Zr O O O O O O Zr O O O O Zr O O O Zr Zr O Zr O Zr O Zr O Zr O Zr O Zr Zr O O O", "tags": "000111011101001011000011101100111010001100010100101011000010011110001111122112112121112111222211122221122222211211121122211122222212112112111221111111111111111111111111111111111111", "positions_angstrom": [[0.65, 7.372, 8.88], [7.923, 1.244, 9.109], [8.606, 9.774, 6.096], [7.684, 5.876, 14.478], [2.976, 10.354, 11.091], [8.213, 6.111, 10.041], [7.054, 9.508, 6.538], [6.973, 5.826, 11.117], [8.329, 2.955, 9.514], [10.542, 7.212, 16.543], [3.577, 5.791, 7.471], [4.349, 7.588, 12.342], [9.646, 9.429, 8.404], [1.666, 3.479, 5.544], [9.058, 7.503, 10.398], [0.365, 2.667, 7.642], [2.381, 5.287, 11.572], [4.026, 7.084, 10.849], [6.63, 6.561, 7.274], [2.725, 1.775, 7.165], [2.504, 6.864, 6.872], [7.392, 6.573, 8.718], [10.478, 1.42, 15.722], [9.104, 1.212, 16.687], [8.635, 0.301, 13.745], [6.426, 0.661, 8.846], [5.468, 0.322, 10.164], [2.389, 5.663, 13.145], [10.016, 9.482, 6.835], [9.395, 3.806, 5.771], [9.677, 2.395, 10.262], [8.998, 4.736, 10.05], [10.053, 0.382, 14.529], [0.58, 0.2, 6.652], [4.929, 0.998, 12.693], [1.262, 1.297, 7.655], [8.175, 3.65, 8.084], [7.003, 2.709, 5.845], [6.93, 3.164, 10.36], [4.717, 4.553, 10.572], [0.353, 3.848, 6.495], [1.536, 0.612, 9.084], [5.041, 6.431, 7.562], [0.895, 1.221, 11.7], [3.737, 4.37, 6.725], [6.242, 4.374, 11.118], [5.783, 1.675, 6.154], [3.136, 2.977, 6.16], [8.868, 0.702, 12.22], [4.432, 2.27, 5.427], [5.536, 8.755, 15.385], [7.929, 3.869, 6.498], [3.487, 5.575, 10.402], [1.442, 0.135, 10.612], [6.676, 9.743, 8.111], [6.801, 7.912, 6.369], [5.627, 1.62, 7.788], [6.175, 0.134, 5.712], [3.575, 4.95, 13.984], [0.434, 5.36, 7.112], [0.163, 8.031, 6.419], [10.146, 8.417, 9.598], [0.511, 9.303, 10.678], [6.149, 3.867, 12.669], [4.863, 9.142, 12.327], [0.928, 6.899, 7.325], [2.892, 5.455, 8.902], [7.207, 5.324, 6.387], [4.525, 0.062, 11.416], [9.914, 1.9, 11.731], [9.69, 3.109, 12.812], [10.79, 6.62, 18.081], [10.636, 2.498, 19.875], [1.902, 0.088, 23.274], [10.646, 8.194, 25.284], [3.684, 6.462, 21.64], [7.07, 7.708, 19.878], [3.649, 1.505, 23.757], [3.685, 9.184, 21.364], [10.618, 1.247, 21.629], [7.151, 0.135, 25.228], [3.75, 0.437, 18.326], [10.647, 6.754, 23.76], [7.347, 6.035, 17.304], [7.506, 1.353, 14.415], [8.837, 5.02, 21.147], [5.398, 7.868, 23.47], [3.477, 1.177, 21.546], [1.863, 10.248, 21.173], [3.354, 9.618, 15.983], [5.399, 9.341, 24.858], [8.91, 5.34, 23.274], [3.648, 0.136, 25.23], [8.895, 7.866, 23.472], [3.51, 2.107, 19.594], [1.642, 0.966, 19.536], [8.906, 3.609, 19.571], [7.145, 8.194, 25.286], [5.398, 2.619, 23.466], [7.15, 5.384, 25.229], [5.399, 4.091, 24.857], [2.01, 4.953, 21.23], [10.601, 9.188, 21.344], [10.651, 5.385, 25.234], [3.649, 5.386, 25.232], [3.649, 8.196, 25.284], [8.91, 0.088, 23.274], [1.901, 5.338, 23.274], [10.651, 0.134, 25.232], [10.531, 7.76, 19.778], [10.616, 3.956, 21.358], [8.899, 2.617, 23.472], [1.929, 3.454, 19.797], [8.739, 8.86, 19.62], [10.74, 6.484, 21.464], [1.898, 7.866, 23.473], [3.211, 5.769, 16.808], [7.059, 2.187, 16.29], [3.647, 6.756, 23.759], [7.146, 6.755, 23.76], [1.899, 9.341, 24.859], [7.099, 9.164, 21.405], [6.99, 3.919, 21.041], [5.426, 6.231, 19.481], [5.403, 0.092, 23.273], [10.65, 2.944, 25.281], [8.899, 9.34, 24.859], [7.147, 2.945, 25.283], [1.901, 2.617, 23.47], [1.901, 4.09, 24.859], [8.884, 10.301, 21.225], [3.651, 2.944, 25.283], [7.306, 1.21, 21.587], [5.384, 5.093, 21.225], [7.148, 1.507, 23.758], [7.104, 6.494, 21.611], [6.946, 0.83, 17.978], [8.902, 4.09, 24.858], [5.381, 10.377, 21.185], [5.442, 9.008, 19.592], [7.289, 2.229, 19.645], [10.65, 1.503, 23.757], [5.4, 5.341, 23.272], [5.417, 1.568, 20.001], [8.751, 6.327, 19.646], [1.204, 0.844, 16.587], [5.384, 4.987, 17.347], [8.465, 3.69, 15.974], [2.958, 7.316, 13.321], [0.923, 5.462, 13.757], [7.038, 8.729, 17.583], [7.722, 9.452, 14.009], [6.863, 3.51, 18.084], [3.555, 7.588, 15.71], [1.446, 7.902, 16.125], [5.728, 3.743, 15.803], [10.611, 9.344, 18.164], [3.857, 3.874, 21.148], [3.721, 7.722, 19.845], [1.943, 8.7, 19.644], [5.357, 6.402, 15.874], [9.216, 8.183, 16.326], [8.75, 9.918, 17.71], [7.263, 7.398, 15.595], [3.872, 8.151, 17.799], [5.825, 10.436, 14.096], [2.328, 6.018, 19.546], [2.055, 4.72, 17.985], [3.891, 3.654, 18.224], [5.626, 5.018, 14.077], [5.487, 0.858, 15.873], [2.051, 9.876, 17.541], [9.032, 0.997, 19.533], [8.897, 4.729, 17.588], [0.317, 2.902, 15.238], [9.812, 4.365, 14.29], [5.235, 9.861, 17.305], [10.036, 5.752, 16.003], [5.455, 6.847, 13.22], [10.782, 3.717, 17.975]]}, "run_times": ["melt and quench of 2 cells with the learned potential PET-MAD, 64 runs (180 atoms): 3,702 to 5,894 s each on 4 vCPUs (AMD EPYC, Intel Xeon).", "r²SCAN relaxation, 128 runs (180 atoms): 91 to 1,520 s each on 16 vCPUs (AMD EPYC, Intel Xeon).", "HSE06 single point, 4 runs (180 atoms): 464 to 622 s each on 16 vCPUs (AMD EPYC)."]}